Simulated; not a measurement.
{"formula": "K3Na2InO4", "space_group": "P2_1/c", "property": "refractive index and optical absorption", "method": {"name": "r²SCAN by independent particles, moved to HSE06's gap, without excitons, local fields, phonons or spin–orbit coupling", "program": "dft", "known_error": "In our tests on 54 crystals with direct gaps over 1.2 eV, it missed the refractive index measured below the gap by 3% on average, while Abbe numbers were about a quarter too high, and absorption near the edge was often only half the measured."}, "notes": ["The onsets share the error of HSE06's gap. In our tests on 31 oxides and halides of Zn, Cd, Ga, In, Ge, Sn or Sb, HSE06's gap was nearly always narrower than the measured one, by 0.55 eV on average.", "The remaining notes are on the crystal's structure and ground state.", "The gap in r²SCAN is typically 20 to 30% too narrow, by our tests."], "values": {"refractive_index_at_long_wavelengths": 1.69, "electronic_permittivity": 2.86, "refractive_index_at_589_nm": 1.74, "refractive_index_at_589_nm_by_polarisation": {"perpendicular to the bc plane": 1.73, "along b": 1.73, "along c": 1.74}, "birefringence_at_long_wavelengths": 0.011, "birefringence_at_589_nm": 0.012, "abbe_number": 20, "onset_of_direct_absorption_at_1_per_μm_eV": 3.63, "onset_above_band_gap_eV": 0.07, "onset_of_direct_absorption_at_10_per_μm_eV": 4.14, "direct_absorption_at_589_nm_per_μm": 0, "efficiency_of_an_ideal_solar_cell_0.5_μm_thick_by_direct_absorption_percent": 0.8}, "structure": {"cell": {"a": 7.277, "b": 9.657, "c": 12.321, "beta": 125.39}, "sites": [["K", "4e", 0.0448, 0.2349, 0.1571], ["K", "4e", 0.2735, 0.0094, 0.5115], ["K", "4e", 0.4503, 0.6742, 0.6174], ["Na", "4e", 0.189, 0.5736, 0.7259], ["Na", "4e", 0.2471, 0.162, 0.9919], ["In", "4e", 0.2948, 0.6284, 0.2709], ["O", "4e", 0.0721, 0.7148, 0.0838], ["O", "4e", 0.1481, 0.0303, 0.8076], ["O", "4e", 0.4013, 0.7116, 0.9109], ["O", "4e", 0.4103, 0.0777, 0.2114]], "relaxed_in": "r²SCAN", "starting_structure": "a calculated one from the Materials Project"}, "ground_state": {"method": "r²SCAN", "program": "dft", "energy_above_hull_meV_per_atom": 0, "magnetic_order": "none"}, "notes_on_the_results": {"notes": ["Every transition is moved up by 0.96 eV, which makes the least direct gap 3.57 eV, as in HSE06. That is also its band gap, to within 0.02 eV.", "The transition across r²SCAN's least direct gap, at Γ, is allowed: its Kane energy 2|p|²/m is 1.01 eV, as a mean over polarisations. That is summed over the 3 transitions within about 0.03 eV of the lowest. Another strong transition lies only 0.07 eV higher, and isn't counted.", "The polarisations' onsets lie close together: their spread, from where one reaches 1 per μm to where all do, is 0.05 eV.", "Up to 11 eV, the mean ε₂, smoothed by 0.1 eV, has peaks of 1.6 at 5.8 eV, 2.0 at 7.2 eV, 2.6 at 8.5 eV and 2.2 at 9.7 eV."]}, "run_times": {"this_property": ["HSE06 single point with band energies (40 atoms, 16 k-points, bands at 4 k-points): 49 s on 32 vCPUs (AMD EPYC).", "r²SCAN single point with independent-particle optics (40 atoms, 24 k-points, 12-point k-mesh for the optics, 304 bands, k·p interpolation between the k-points): 57 s on 16 vCPUs (AMD EPYC).", "r²SCAN single point with independent-particle optics (40 atoms, 24 k-points, 1 k-point for the optics, 68 empty bands): 28 s on 16 vCPUs (AMD EPYC).", "Together these used 49 vCPU-minutes."]}}